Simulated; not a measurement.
{"formula": "Ba2Zn4Ga3Al", "space_group": "P-4m2", "property": "Bader charges", "method": {"name": "r²SCAN, with Bader's analysis of the density", "program": "our DFT code", "known_error": "In our tests on over 100 crystals, our DFT code's and VASP's mean charges of an element differed by 0.01 e in the median, and by about 0.3 e at most, in perchlorates, where our DFT code's match a calculation with all the electrons."}, "notes": ["Sites are numbered by element in the order of the structure's list, and are given only where an element's atoms differ by 0.05 e or more.", "A Bader charge is not an oxidation state: in a salt it's usually smaller, and in an alloy it also counts how the atoms share the space.", "Our own script averages the atoms' charges, and gives any maximum of the density on a bond between two like atoms of a non-metal or metalloid to those atoms.", "Electrons between the atoms, as in an electride, count as an atom's unless the density has a maximum there."], "structure": {"cell": {"a": 4.46, "c": 11.062}, "sites": [["Ba", "2g", 0, 0.5, 0.246], ["Zn", "1a", 0, 0, 0], ["Zn", "1b", 0.5, 0.5, 0], ["Zn", "2g", 0, 0.5, 0.6305], ["Ga", "1c", 0.5, 0.5, 0.5], ["Ga", "2g", 0, 0.5, 0.8755], ["Al", "1d", 0, 0, 0.5]], "relaxed_in": "r²SCAN", "starting_structure": "a calculated one from the Alexandria database"}, "values": {"mean_charges_e": {"Ba": 1.2, "Zn": -0.39, "Ga": -0.43, "Al": 0.44}, "charges_of_unlike_sites_e": {"Zn1": -0.16, "Zn2": -0.16, "Zn3": -0.62, "Ga1": -0.34, "Ga2": -0.48}, "mean_basin_volumes_Å3": {"Ba": 26.1, "Zn": 20.4, "Ga": 22.6, "Al": 18.3}}, "ground_state": {"method": "r²SCAN", "program": "our DFT code", "energy_above_hull_meV_per_atom": 39, "magnetic_order": "none"}, "run_times": {"this_property": ["Our DFT code, r²SCAN single point with Bader charges (10 atoms, 384 k-points): 42 s on 4 vCPUs (AMD EPYC)."]}}